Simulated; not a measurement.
{"formula": "Ca2InAl", "space_group": "P4/mmm", "property": "relaxed structure and formation energy", "method": {"name": "r²SCAN", "program": "dft", "known_error": "On alloys and other crystals with few anions or none in our tests, it missed measured formation enthalpies by 0.05 eV per atom and volumes by 1.5% on average. Its competing phases and elements may have used any of our builds. Put on one zero, their energies agreed within 0.13 meV per atom in nine of ten, but about one magnetic run in fifty ended in another state."}, "notes": ["A learned potential took the relaxation's first steps, and DFT finished it. No distortion of lower symmetry was looked for, except any that an order of spins or orbitals brings, so the crystal may be unstable against one.", "The hull is built from a list of measured and predicted phases of these elements, in the same method. Most of those were relaxed by a learned potential and then loosely by DFT, which in a few left the potential's cell as it was.", "The states at the Fermi level are averaged over about 0.1 eV.", "The formation energy is relative to fcc Ca, tetragonal In and fcc Al."], "values": {"formation_energy_eV_per_atom": -0.386, "energy_above_hull_meV_per_atom": 72, "cohesive_energy_eV_per_atom": 2.93, "band_gap_eV": 0.0, "states_at_fermi_level_per_eV_per_atom": 0.47, "unenhanced_sommerfeld_coefficient_mJ_per_K2_per_mol_of_atoms": 1.1, "density_g_per_cm3": 3.42, "volume_Å3_per_atom": 26.98, "magnetic_order": "none", "dimensions_of_bonding": 3, "is_polar": false, "nearest_neighbours_Å": {"Ca–Al": 3.27, "Ca–In": 3.27}, "neighbours": {"Ca": "4 In at 3.27 Å, 4 Al at 3.27 Å and 6 Ca at 3.78 Å", "In": "8 Ca at 3.27 Å [cube]", "Al": "8 Ca at 3.27 Å [cube]"}, "shortest_distances_of_other_pairs_Å": {"In–Al": 3.78, "In–In": 3.78, "Al–Al": 3.78}, "lowest_mixture_of_other_formulas": [{"formula": "CaAl2", "space_group": "Fd-3m", "share_of_atoms": 0.375, "formation_energy_eV_per_atom": -0.363, "structure_is_from": "the Materials Project"}, {"formula": "Ca2In", "space_group": "Pnma", "share_of_atoms": 0.375, "formation_energy_eV_per_atom": -0.468, "structure_is_from": "the Materials Project"}, {"formula": "CaIn", "space_group": "I4/mmm", "share_of_atoms": 0.25, "formation_energy_eV_per_atom": -0.586, "structure_is_from": "the Materials Project"}], "energy_above_that_mixture_meV_per_atom": 72}, "structure": {"cell": {"a": 5.342, "c": 3.782}, "sites": [["Ca", "2e", 0, 0.5, 0.5], ["In", "1a", 0, 0, 0], ["Al", "1c", 0.5, 0.5, 0]], "relaxed_in": "r²SCAN", "before_relaxation": {"source": "a calculated one from the Alexandria database", "space_group": "P4/mmm", "cell": {"a": 5.283, "c": 3.886}, "sites": [["Ca", "2e", 0, 0.5, 0.5], ["In", "1a", 0, 0, 0], ["Al", "1c", 0.5, 0.5, 0]]}}, "notes_on_the_results": {"notes": ["Another structure of this formula, one built by analogy with a form of Ca₂TlIn, in space group Fm-3m, is level with the crystal, and has nearly the same volume.", "No lower state came from starting with parallel or opposed spins."]}, "run_times": {"relaxation_and_ground_state": ["The learned potential PET-MAD, first guess at the structure, which DFT may not use (4 atoms): 10 s on 4 vCPUs (Intel Xeon).", "r²SCAN single point, 10 runs: from 3 s (4 atoms, 300 k-points, light settings) to 18 s (8 atoms, 150 k-points, spin-polarised, light settings) on 4 vCPUs (Intel Xeon), summing to 81 s.", "r²SCAN relaxation (4 atoms, 350 k-points, 4 steps): 18 s on 4 vCPUs (Intel Xeon).", "r²SCAN relaxation (4 atoms, 1,944 k-points, 5 steps): 13 s on 16 vCPUs (Intel Xeon).", "r²SCAN single point with band energies (4 atoms, 432 k-points, bands at 184 k-points): 24 s on 4 vCPUs (Intel Xeon).", "Together these used 12 vCPU-minutes."]}}